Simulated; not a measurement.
{"series": "Wet etching of Si(OH)₃–OSiH₃, with 4 further water molecules", "what_changes": "the etchant", "about": "These values are gathered from the members' own records, and the series may have further members that aren't given here. A pair of members is compared in the methods that have both. The methods disagree on it if two put it in opposite orders, each by more than any stated margin, and it's otherwise too close to tell if one is within that margin. Signs are counted likewise. A percentage is null where the mean size is within the margin. Agreement between methods doesn't show that they're right.", "quantities": [{"quantity": "the free-energy barrier at 25 °C, in kJ/mol, as the largest rise from the separate reactants, their complex or an intermediate", "methods_and_checks": ["Each cluster is a free molecule, whose name gives the bond that breaks after a dash, or as atoms 1 and 2 of its SMILES, and one step's rate isn't a film's etch rate. The functionals' values are def2-TZVPD single points by PySCF 2.15.1, in SMD water unless another continuum is named, on B3LYP-D4's structures, which a learned potential proposed, and with B3LYP-D4's vibrations. Any CCSD(T) is Psi4 1.11's DLPNO, with MP2's correction to the basis limit and ωB97M-V's solvation. The separate reactants are the cluster alone, and the etchant with its waters, each at 1 mol/L but for water, which is pure. Every method's barrier is along the path whose top is the lowest found by ωB97M-V, though it may start from a minimum beside that path, and every method's highest free energy is on that same path, which needn't be the lowest by the other methods. These calculations missed their check against measurements. ωB97M-V's barriers are 13 kJ/mol (17%) off on average for molecules in water, and order 49 of 53 clearly different pairs rightly, but its differences are about as far off as the measured ones are large. Against films' etch rates it's 27 kJ/mol (30%) off for Si, Ge and their compounds, and 44 (54%) too low for metals' oxides. It orders only 24 of 35 clear pairs of films rightly, and wrongly makes nitride faster than silica in dilute HF, and Ge slower than Si in H₂O₂.", {"for": ["OH⁻", "H₃O⁺ (hydrolysis)"], "about": "Water's own path also runs in such a bath, so a barrier above water's doesn't mean that this etchant slows the step."}, {"for": ["H₃O⁺ (hydrolysis)"], "about": "H₃O⁺ has to stay beside the bond, and one of its own few waters attacks, so its barrier is probably higher than in a bath. "}], "members": [{"member": "water", "note": "Associative.", "ωB97M-V": 85.3, "PBE0-D3(BJ)": 80.2, "r²SCAN-D4": 69.5, "LC-ωPBE-D3(BJ)": 83.2, "ωB97M-V in C-PCM": 99.0}, {"member": "OH⁻", "note": "Associative.", "ωB97M-V": 61.2, "PBE0-D3(BJ)": 69.9, "r²SCAN-D4": 63.6, "LC-ωPBE-D3(BJ)": 67.3, "ωB97M-V in C-PCM": 58.2}, {"member": "H₃O⁺ (hydrolysis)", "note": "Associative.", "PBE0-D3(BJ)": 81.3, "r²SCAN-D4": 76.7, "LC-ωPBE-D3(BJ)": 82.1, "ωB97M-V in C-PCM": 83.3}, {"member": "HF", "note": "Associative.", "ωB97M-V": 58.1, "PBE0-D3(BJ)": 56.9, "r²SCAN-D4": 48.5, "LC-ωPBE-D3(BJ)": 60.3, "ωB97M-V in C-PCM": 69.6}, {"member": "F⁻", "note": "Associative.", "ωB97M-V": 73.2, "PBE0-D3(BJ)": 72.5, "r²SCAN-D4": 61.5, "LC-ωPBE-D3(BJ)": 84.6, "CCSD(T)": 78.3, "ωB97M-V in C-PCM": 64.2}, {"member": "HF₂⁻", "note": "Associative.", "ωB97M-V": 59.3, "PBE0-D3(BJ)": 58.6, "r²SCAN-D4": 48.7, "LC-ωPBE-D3(BJ)": 66.3, "ωB97M-V in C-PCM": 59.2}, {"member": "H₃PO₄", "note": "Associative.", "ωB97M-V": 72.1, "PBE0-D3(BJ)": 62.1, "r²SCAN-D4": 56.9, "LC-ωPBE-D3(BJ)": 64.7, "ωB97M-V in C-PCM": 75.9}]}, {"quantity": "the path's highest free energy above the separate reactants at 25 °C, in kJ/mol", "methods_and_checks": ["Each cluster is a free molecule, whose name gives the bond that breaks after a dash, or as atoms 1 and 2 of its SMILES, and one step's rate isn't a film's etch rate. The functionals' values are def2-TZVPD single points by PySCF 2.15.1, in SMD water unless another continuum is named, on B3LYP-D4's structures, which a learned potential proposed, and with B3LYP-D4's vibrations. Any CCSD(T) is Psi4 1.11's DLPNO, with MP2's correction to the basis limit and ωB97M-V's solvation. The separate reactants are the cluster alone, and the etchant with its waters, each at 1 mol/L but for water, which is pure. Every method's barrier is along the path whose top is the lowest found by ωB97M-V, though it may start from a minimum beside that path, and every method's highest free energy is on that same path, which needn't be the lowest by the other methods. These calculations missed their check against measurements. ωB97M-V's barriers are 13 kJ/mol (17%) off on average for molecules in water, and order 49 of 53 clearly different pairs rightly, but its differences are about as far off as the measured ones are large. Against films' etch rates it's 27 kJ/mol (30%) off for Si, Ge and their compounds, and 44 (54%) too low for metals' oxides. It orders only 24 of 35 clear pairs of films rightly, and wrongly makes nitride faster than silica in dilute HF, and Ge slower than Si in H₂O₂.", {"for": ["OH⁻", "H₃O⁺ (hydrolysis)"], "about": "Water's own path also runs in such a bath, so a barrier above water's doesn't mean that this etchant slows the step."}, {"for": ["H₃O⁺ (hydrolysis)"], "about": "H₃O⁺ has to stay beside the bond, and one of its own few waters attacks, so its barrier is probably higher than in a bath. "}], "members": [{"member": "water", "ωB97M-V": 85.3, "PBE0-D3(BJ)": 80.2, "r²SCAN-D4": 69.5, "LC-ωPBE-D3(BJ)": 83.2, "ωB97M-V in C-PCM": 99.0}, {"member": "OH⁻", "ωB97M-V": 45.5, "PBE0-D3(BJ)": 48.6, "r²SCAN-D4": 42.9, "LC-ωPBE-D3(BJ)": 53.6, "ωB97M-V in C-PCM": 38.3}, {"member": "H₃O⁺ (hydrolysis)", "PBE0-D3(BJ)": 81.3, "r²SCAN-D4": 76.7, "LC-ωPBE-D3(BJ)": 82.1, "ωB97M-V in C-PCM": 83.3}, {"member": "HF", "ωB97M-V": 58.1, "PBE0-D3(BJ)": 56.9, "r²SCAN-D4": 48.5, "LC-ωPBE-D3(BJ)": 60.3, "ωB97M-V in C-PCM": 69.6}, {"member": "F⁻", "ωB97M-V": 73.2, "PBE0-D3(BJ)": 72.5, "r²SCAN-D4": 61.5, "LC-ωPBE-D3(BJ)": 84.6, "CCSD(T)": 78.3, "ωB97M-V in C-PCM": 64.2}, {"member": "HF₂⁻", "ωB97M-V": 59.3, "PBE0-D3(BJ)": 58.6, "r²SCAN-D4": 48.7, "LC-ωPBE-D3(BJ)": 66.3, "ωB97M-V in C-PCM": 59.2}, {"member": "H₃PO₄", "ωB97M-V": 72.1, "PBE0-D3(BJ)": 62.1, "r²SCAN-D4": 56.9, "LC-ωPBE-D3(BJ)": 64.7, "ωB97M-V in C-PCM": 75.9}]}, {"quantity": "the free energy of the whole reaction with the neutral reagent, between separate molecules with no explicit water at 25 °C, in kJ/mol", "methods_and_checks": ["Each cluster is a free molecule, whose name gives the bond that breaks after a dash, or as atoms 1 and 2 of its SMILES, and one step's rate isn't a film's etch rate. The functionals' values are def2-TZVPD single points by PySCF 2.15.1, in SMD water unless another continuum is named, on B3LYP-D4's structures, which a learned potential proposed, and with B3LYP-D4's vibrations. Any CCSD(T) is Psi4 1.11's DLPNO, with MP2's correction to the basis limit and ωB97M-V's solvation. The separate reactants are the cluster alone, and the etchant with its waters, each at 1 mol/L but for water, which is pure.", "Against eight measured equilibria, ωB97M-V's net reactions are 28 kJ/mol (109%) too favourable for the four in which HF replaces a borate's OH, and 6 (47%) off on average for the rest.", {"for": ["HF"], "about": "Against the NBS tables (Wagman et al., J. Phys. Chem. Ref. Data 11, Suppl. 2, 1982), ωB97M-V in SMD hydrates a lone HF 14 kJ/mol (43%) too weakly, and a water 4 kJ/mol (16%) too strongly, which by itself makes the side with HF too high."}], "members": [{"member": "water", "ωB97M-V": 4.7, "PBE0-D3(BJ)": 5.0, "r²SCAN-D4": 3.9, "LC-ωPBE-D3(BJ)": 6.6, "CCSD(T)": 7.1, "ωB97M-V in C-PCM": 5.4}, {"member": "HF", "ωB97M-V": -29.5, "PBE0-D3(BJ)": -27.8, "r²SCAN-D4": -32.4, "LC-ωPBE-D3(BJ)": -26.5, "CCSD(T)": -28.0, "ωB97M-V in C-PCM": -26.4}, {"member": "H₃PO₄", "ωB97M-V": 12.1, "PBE0-D3(BJ)": 12.0, "r²SCAN-D4": 12.3, "LC-ωPBE-D3(BJ)": 12.2, "CCSD(T)": 12.9, "ωB97M-V in C-PCM": 11.0}], "agreement": {"margin": 4.0, "all methods": {"on_each_member's_sign": {"agree": 2, "disagree": 0, "too_close_to_tell": 1}, "on_each_pair's_order": {"agree": 3, "disagree": 0}}, "PBE0-D3(BJ) against ωB97M-V": {"on_each_member's_sign": {"agree": 3, "disagree": 0}, "on_each_pair's_order": {"agree": 3, "disagree": 0}, "mean_difference": 0.633, "mean_absolute_difference_as_percent_of_the_mean_size": 4.5, "mean_absolute_difference_in_changes_between_members_as_percent_of_their_mean_size": 4.3}, "r²SCAN-D4 against ωB97M-V": {"on_each_member's_sign": {"agree": 2, "disagree": 0, "too_close_to_tell": 1}, "on_each_pair's_order": {"agree": 3, "disagree": 0}, "mean_difference": -1.17, "mean_absolute_difference_as_percent_of_the_mean_size": 8.4, "mean_absolute_difference_in_changes_between_members_as_percent_of_their_mean_size": 7.5}, "LC-ωPBE-D3(BJ) against ωB97M-V": {"on_each_member's_sign": {"agree": 3, "disagree": 0}, "on_each_pair's_order": {"agree": 3, "disagree": 0}, "mean_difference": 1.67, "mean_absolute_difference_as_percent_of_the_mean_size": 10.8, "mean_absolute_difference_in_changes_between_members_as_percent_of_their_mean_size": 7.0}, "CCSD(T) against ωB97M-V": {"on_each_member's_sign": {"agree": 3, "disagree": 0}, "on_each_pair's_order": {"agree": 3, "disagree": 0}, "mean_difference": 1.57, "mean_absolute_difference_as_percent_of_the_mean_size": 10.2, "mean_absolute_difference_in_changes_between_members_as_percent_of_their_mean_size": 3.8}, "ωB97M-V in C-PCM against ωB97M-V": {"on_each_member's_sign": {"agree": 3, "disagree": 0}, "on_each_pair's_order": {"agree": 3, "disagree": 0}, "mean_difference": 0.9, "mean_absolute_difference_as_percent_of_the_mean_size": 10.6, "mean_absolute_difference_in_changes_between_members_as_percent_of_their_mean_size": 10.1}}}]}